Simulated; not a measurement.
{"formula": "Na2Rh2US6", "space_group": "C2/m", "property": "electric field gradients and quadrupole couplings", "method": {"name": "r²SCAN", "program": "dft", "known_error": "In our tests on 74 crystals, none a known magnet or with a U, 83 quadrupole couplings lay typically 10% from the measured ones, but small ones can be far off, and in four salts with nearly degenerate d orbitals Fe's Mössbauer splittings were mostly 1.6 to 3 times too large."}, "notes": ["The gradients are for atoms at rest. Vzz is the tensor's principal value of largest size. A coupling is the size of eQVzz/h, for the isotope's tabulated quadrupole moment Q (Stone, IAEA, INDC(NDS)-0833, 2021). A site's number counts its element's sites in the structure's order.", "Spin–orbit coupling is left out, which can move the gradients at and beside U. In our tests it moved some heavy elements' by next to nothing, and Bi's in Bi₂Se₃ by over half.", "The remaining notes are on the crystal's structure and ground state.", "A partly filled 5f shell has several states in r²SCAN, and a calculation can end in one that is up to 0.1 eV per atom above the lowest, with another gap and another ranking of the magnetic orders.", "The ground state's moments on uranium are the spins alone, without the orbital moments that spin–orbit coupling brings. The real moments on uranium, and their order, may be quite different, or they may vanish.", "r²SCAN puts the filled 5f levels of uranium too high and the empty ones too low, so the real gap may be much wider than r²SCAN's.", "The ground state's two gaps alone don't show whether spin–orbit coupling has inverted the bands.", "r²SCAN can choose the wrong magnetic order, or give one to a crystal that really has none."], "caution": "Some of these results are doubtful; see the notes after them.", "structure": {"cell": {"a": 6.072, "b": 10.864, "c": 7.13, "beta": 106.22}, "sites": [["Na", "4g", 0, 0.1594, 0], ["Rh", "4h", 0, 0.3342, 0.5], ["U", "2c", 0, 0, 0.5], ["S", "4i", 0.3008, 0, 0.2905], ["S", "8j", 0.2464, 0.1852, 0.705]], "relaxed_in": "r²SCAN", "starting_structure": "a calculated one from the Alexandria database"}, "values": {"sites": {"Na": {"Vzz_1e21_V_per_m2": -0.78, "asymmetry": 0.3, "Vzz_axis": "at 38° to its shortest bond (to S)", "isotope": "23Na", "quadrupole_coupling_size_MHz": 1.95, "highest_NQR_line_MHz": 0.99}, "Rh": {"Vzz_1e21_V_per_m2": -0.96, "asymmetry": 0.25}, "U": {"Vzz_1e21_V_per_m2": null}, "S1": {"Vzz_1e21_V_per_m2": -10.9, "asymmetry": 0.26, "isotope": "33S", "quadrupole_coupling_size_MHz": 18.3, "highest_NQR_line_MHz": 9.26}, "S2": {"Vzz_1e21_V_per_m2": -11.5, "asymmetry": 0.32, "isotope": "33S", "quadrupole_coupling_size_MHz": 19.3, "highest_NQR_line_MHz": 9.79}}}, "ground_state": {"method": "r²SCAN", "program": "dft", "energy_above_hull_meV_per_atom": 28, "magnetic_order": "antiferromagnetic"}, "notes_on_the_results": {"notes": ["In 10²¹ V/m², Vzz comes out as −6.45 (asymmetry 0.93) at U. That isn't given as a value, since the f shell may be partly filled, and this calculation can't be relied on for which of its orbitals are filled.", "The gradients are those of the magnetic state, whose order, uneven filling of the orbitals or slight distortion can give a site a gradient or an asymmetry that the structure's symmetry forbids. Where it makes a site's atoms differ, the largest is given. Vzz runs from −11.5 to −11.1 at S2. An NQR line leaves out the hyperfine field of that order, which would split it.", "Where the asymmetry is near 1, Vzz's sign and axis say little."]}, "run_times": {"this_property": ["r²SCAN single point with electric field gradients (22 atoms, 256 k-points, spin-polarised): 14 min on 16 vCPUs (Intel Xeon)."]}}